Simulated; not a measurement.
{"formula": "Ta6MnGa2", "space_group": "P-62m", "property": "electric field gradients and quadrupole couplings", "method": {"name": "r²SCAN", "program": "dft", "known_error": "In our tests on 74 crystals, 83 quadrupole couplings of various elements lay typically 10% from the measured ones, and within 25% four times in five, though small ones can be far off."}, "notes": ["The gradients are for atoms at rest. Vzz is the tensor's principal value of largest size. A coupling is the size of eQVzz/h, for the isotope's tabulated quadrupole moment Q (Stone, IAEA, INDC(NDS)-0833, 2021). A site's number counts its element's sites in the structure's order.", "Spin–orbit coupling is left out, which can move the gradients at and beside Ta. In our tests it moved some heavy elements' by next to nothing, and Bi's in Bi₂Se₃ by over half."], "caution": "Some of these results are doubtful; see the notes after them.", "structure": {"cell": {"a": 7.306, "c": 3.215}, "sites": [["Ta", "3f", 0.4033, 0, 0], ["Ta", "3g", 0.7442, 0, 0.5], ["Mn", "1a", 0, 0, 0], ["Ga", "2d", "1/3", "2/3", 0.5]], "relaxed_in": "r²SCAN", "starting_structure": "a calculated one from the Open Quantum Materials Database"}, "values": {"sites": {"Ta1": {"Vzz_1e21_V_per_m2": 25.2, "asymmetry": 0.39, "isotope": "181Ta", "quadrupole_coupling_size_MHz": 1934, "highest_NQR_line_MHz": 408}, "Ta2": {"Vzz_1e21_V_per_m2": -11.2, "asymmetry": 0.67, "isotope": "181Ta", "quadrupole_coupling_size_MHz": 859, "highest_NQR_line_MHz": 175}, "Mn": {"Vzz_1e21_V_per_m2": 7.38, "asymmetry": 0.0, "isotope": "55Mn", "quadrupole_coupling_size_MHz": 58.9, "highest_NQR_line_MHz": 17.7}, "Ga": {"Vzz_1e21_V_per_m2": 6.92, "asymmetry": 0.0, "Vzz_axis": "along c", "isotope": "69Ga", "quadrupole_coupling_size_MHz": 28.6, "highest_NQR_line_MHz": 14.3}}}, "ground_state": {"method": "r²SCAN", "program": "dft", "energy_above_hull_meV_per_atom": 60, "magnetic_order": "none"}, "notes_on_the_results": {"notes": ["By Löwdin's projections, Ga's p orbital along the axis of Vzz holds 0.79 electrons, and the two across it 0.95 each on average. These counts move charge from anions to cations, so they compare only between sites with like neighbours, and to about 0.03 electron. In our tests an imbalance of under 0.2 electron followed the gradient poorly.", "At Ta1, Ta2 and Mn, a coarser mesh of k-points may change the gradient by up to a quarter, or by 0.04 × 10²¹ V/m² where it is small."]}, "run_times": {"this_property": ["r²SCAN single point with electric field gradients (9 atoms, 3,025 k-points): 15 s on 16 vCPUs (AMD EPYC).", "r²SCAN single point with electric field gradients (9 atoms, 1,620 k-points): 40 s on 4 vCPUs (Intel Xeon).", "r²SCAN single point (9 atoms, 735 k-points): 27 s on 4 vCPUs (Intel Xeon).", "Together these used 8.5 vCPU-minutes."]}}